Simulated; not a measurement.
{"formula": "Sb2S3", "space_group": "Pnma", "property": "point defect", "of": {"defect": "Sb on S's site", "site": ["S", "4c", 0.376, 0.25, 0.5607]}, "method": {"name": "HSE06 supercell at one k-point, with the atoms relaxed from where r²SCAN+rVV10 left them after a search in PBEsol, and corrected for its size, with r²SCAN+rVV10's changes of energy in a larger supercell of 120 atoms", "program": "VASP 6.6.1, with our DFT code for the band gap and the permittivities, and pydefect 0.10.1 for the correction", "known_error": "This sort of defect wasn't checked systematically, but donors' levels deeper than 0.1 eV were 0.3 eV from measured ones on average, and anion vacancies' 0.5 eV; those tests had no larger supercell and no relaxation in the hybrid."}, "notes": ["Charges from +3 to −1 were calculated, in a supercell of 60 atoms whose images lie 11.2 Å apart. There, at one mean-value k-point, away from Γ, VASP relaxed 64 defect structures with PBEsol, and then, with r²SCAN+rVV10, the best at each charge that the defect held. A relaxation stops, often at its first step in the second functional, once it is predicted to gain under 4 meV more in the first or 8 meV in the second, and that gain is counted. One that runs out of steps may have up to 50 meV left. The size correction (after Kumagai and Oba) uses a static permittivity of 11 to 124 by axis. Each of three sites of S had its own search through the charges. The numbers here are for the site S3, on which the defect costs least in r²SCAN+rVV10, to within 0.05 eV, at a charge of +1.", "Only the nearest neighbours are listed, so longer bonds may be left out. An element's sites are numbered in the order in which the structure lists them.", "The remaining notes are on the crystal's structure and ground state.", "The gap in r²SCAN+rVV10 is typically 20 to 30% too narrow, by our tests."], "caution": "Some of these results are doubtful; see the notes after them.", "structure": {"cell": {"a": 11.472, "b": 3.841, "c": 11.215}, "sites": [["Sb", "4c", 0.029, 0.25, 0.1734], ["Sb", "4c", 0.3525, 0.25, 0.9652], ["S", "4c", 0.0496, 0.25, 0.6224], ["S", "4c", 0.2048, 0.25, 0.3092], ["S", "4c", 0.376, 0.25, 0.5607]], "relaxed_in": "r²SCAN+rVV10", "starting_structure": "a measured one from the Crystallography Open Database"}, "values": {"host_band_gap_eV": 1.83, "stable_charges": [3, 1, -1], "transition_levels": [{"charges": "+3/+1", "above_valence_band_eV": 0.75, "below_conduction_band_eV": 1.08}, {"charges": "+1/-1", "above_valence_band_eV": 1.09, "below_conduction_band_eV": 0.74}]}, "ground_state": {"method": "r²SCAN+rVV10", "program": "our DFT code", "energy_above_hull_meV_per_atom": 0, "magnetic_order": "none"}, "notes_on_the_results": {"notes": ["VASP then relaxed the perfect cell and five of the defect's structures in HSE06, on the same lattice but without dispersion forces. The perfect cell's atoms moved by up to 0.04 Å, which gained 0.26 eV, and the defect's structures were given the same moves beforehand. The valence-band top is the perfect cell's highest level, moved by r²SCAN's step from its k-point to the true top. The gap of 1.83 eV is HSE06's by our DFT code on r²SCAN's structure, plus the 0.01 eV by which relaxing widened it at the cell's k-point. These values leave out spin–orbit coupling, which narrows the ground state's gap by 0.05 eV.", "With r²SCAN+rVV10, VASP also relaxed the states that are stable or nearly so in a larger supercell, of 120 atoms whose images lie 16.0 Å apart, and corrected them likewise. That changed their energies by −0.16 eV at +3, −0.05 eV at +2, −0.07 eV at +1, 0.00 eV at 0 and +0.06 eV at −1. HSE06 wasn't run in that cell, and its energies at those charges are given the same changes.", "As the Fermi level rises through the gap, the defect's charge goes from +3 to +1, then −1. (+3/+1) lies 0.75 eV above the valence-band top and 1.08 eV below the conduction-band bottom. It takes more than one electron at once (negative U), and there the charge +2 lies 0.40 eV higher. (+1/−1) lies 1.09 eV above the valence-band top and 0.74 eV below the conduction-band bottom. It takes more than one electron at once (negative U), and there the charge 0 lies 0.30 eV higher.", "Counting from the valence-band top, the study from r²SCAN+rVV10's energies, in HSE06's gap of 1.82 eV on r²SCAN's structure, has (+3/+1) at 0.66 eV; (+1/−1) at 1.02 eV.", "At a charge of −1, it has 5 Sb at 2.81 to 3.33 Å and 1 S at 3.39 Å, where S had 4 Sb at 2.52 to 3.46 Å and 1 S at 3.46 Å. At a charge of +1, it has 1 S at 2.46 Å and 2 Sb at 2.81 to 2.91 Å, where S had 2 Sb at 2.52 Å, and lies 0.7 Å off the site, and one Sb atom has moved 0.8 Å off its site. At a charge of +3, it has 2 S at 2.42 to 2.50 Å and 1 Sb at 2.82 Å, where S had 2 Sb at 2.52 Å (of which 1 Sb is now 3.20 Å away), and lies 1.8 Å off the site, and one Sb atom has moved 1.9 Å away from the defect's site.", "The defect's own relaxation in HSE06 gained 0.09 eV at +3, 0.08 eV at +2, 0.06 eV at +1, 0.01 eV at 0 and 0.05 eV at −1.", "The following capture's numbers are only for information, and aren't settled, since one of its two states isn't counted as stable. At a charge of 0 the defect can capture an electron from the conduction-band bottom, which frees 1.04 eV. The atoms then move, by 5.8 amu^½ Å in mass-weighted distance, and give 0.51 eV to phonons, so the emission peaks at 0.53 eV. Of that relaxation, 0.15 eV is the correction for the cell's size, mostly for the ions' polarisation beyond it. The motion and its forces are only those within the cell. By the forces that set off that motion, the phonons' mean energy is 19 meV, and so the Huang–Rhys factor is 26. That makes the band 0.23 eV wide at half its height in the cold, and 0.39 eV at 300 K. The two states' parabolas cross 0.14 eV up, which is the classical barrier to capture without light. Any error in HSE06's gap passes into these energies. This capture is at the level (0/−1), 0.79 eV above the valence-band top and 1.04 eV below the conduction-band bottom. That isn't among the levels above, since the state at a charge of 0 misses being stable by 0.30 eV where it comes nearest. In that state, with one unpaired electron and 54% of the atoms' spin on one Sb, it has 5 Sb at 2.82 to 3.35 Å and 1 S at 3.36 Å, where S had 5 Sb at 2.52 to 3.46 Å and 1 S at 3.46 Å.", "Not every starting structure settled in the search for a distortion that traps an electron at a charge of +1, so a lower state at a charge of 0 may have been missed.", "The levels on the other sites are only for information, and are from r²SCAN+rVV10's energies in the first supercell, counted from HSE06's valence-band top. On S2 it costs 0.07 eV more in mid-gap, and has (+1/−1) at 0.80 eV. On S1 it costs 0.19 eV more in mid-gap, and has (+1/−1) at 0.69 eV.", "The remaining notes are on the crystal's structure and ground state.", "Only estimates put some other structures of this formula higher, so one may still be lower. They rest partly on a stored DFT result in ABINIT's r²SCAN, shifted by a fit to the scale of our DFT code's r²SCAN+rVV10, and partly on a structure that a learned potential relaxed, and DFT didn't."]}, "run_times": {"this_property": ["Our DFT code, r²SCAN single point, 2 runs (20 atoms): 10 s (20 k-points) and 14 s (90 k-points) on 4 vCPUs.", "Our DFT code, r²SCAN single point with band energies, 6 runs (20 atoms): from 13 s (48 k-points, bands at 4 k-points) to 35 s (20 k-points, bands at 16 k-points) on 4 vCPUs, summing to 2.1 min.", "Our DFT code, HSE06 single point with band energies (20 atoms, 32 k-points, bands at 2 k-points): 1.9 min on 32 vCPUs (AMD EPYC).", "Our DFT code, r²SCAN DFPT Γ-point phonons, permittivity and Born charges with their ground state (20 atoms, 32 k-points, further k-points of its own for the field's response): 2.3 min on 16 vCPUs (AMD EPYC).", "Our DFT code, r²SCAN DFPT Γ-point phonons with their ground state (20 atoms, 126 k-points): 2.0 min on 16 vCPUs (AMD EPYC).", "pydefect, finite-size charge corrections, 71 runs: 2 to 5 s each on 4 vCPUs, summing to 2.9 min.", "Its runs, timed or not, include those on the perfect crystal, and the semilocal search for the defect's structures."]}}